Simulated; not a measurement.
{"formula": "Sc3CrO6", "space_group": "R-3", "property": "the optical frequencies, with the atoms that move in each", "method": {"name": "lattice dynamics at Γ, starting from the crystal as relaxed in r²SCAN+rVV10", "program": "our DFT code", "run_in": "r²SCAN+rVV10", "as_run": ["Our DFT code calculated the vibrations at Γ from displacements in r²SCAN+rVV10, for the relaxed crystal, in its magnetic order and averaged over that order's domains."], "in_general": "The harmonic frequencies at the zone centre of the primitive cell are calculated in the ground state's own method and magnetic order, for a metal or an insulator. They leave out the longitudinal shift, anharmonicity and the rest of the zone, so they can't show that a crystal is stable. Against 15 or more crystals' measurements, r²SCAN's and HSE06's highest frequency was typically 2 or 3% off, more if soft. Our DFT code gives the force constants, or VASP the forces on displaced atoms, from which our own scripts take them. The scripts impose the crystal's symmetry and the acoustic sum rule, and find the modes."}, "notes": ["Our DFT code calculated the vibrations at Γ from displacements in r²SCAN+rVV10, for the relaxed crystal, in its magnetic order and averaged over that order's domains."], "values": {"lowest_optical_vibration_at_Γ_in_cm⁻¹": 166, "highest_vibration_at_Γ_without_the_longitudinal_shift_in_cm⁻¹": 703}, "structure": {"cell": {"a": 8.753, "c": 10.184}, "sites": [["Sc", "18f", 0.0429, 0.2674, 0.2046], ["Cr", "3a", 0, 0, 0], ["Cr", "3b", 0, 0, 0.5], ["O", "18f", 0.0244, 0.2081, 0.4006], ["O", "18f", 0.0275, 0.1868, 0.8789]], "relaxed_in": "r²SCAN+rVV10", "starting_structure": "a calculated one from the Alexandria database"}, "notes_on_the_results": {"notes": ["Optical vibrations at Γ in cm⁻¹, each with the element that has the largest share of its kinetic energy: 166 (×2, 57% Sc), 174 (51% Sc), 216 (90% Sc), 224 (×2, 41% Cr), 237 (×2, 86% Sc), 246 (66% Sc), 255 (92% Sc), 276 (×2, 51% O), 290 (62% Cr), 318 (×2, 41% O), 319 (×2, 62% O), 329 (70% O), 335 (×2, 44% Sc), 336 (52% Sc), 354 (66% O), 364 (×2, 56% O), 375 (×2, 63% O), 387 (85% O), 394 (×2, 64% Sc), 406 (93% O), 406 (×2, 64% O), 408 (75% O), 426 (×2, 86% O), 428 (66% O), 437 (×2, 60% O), 439 (81% O), 453 (97% O), 477 (×2, 77% O), 478 (59% O), 519 (×2, 93% O), 536 (74% O), 543 (×2, 89% O), 575 (×2, 99% O), 604 (96% O), 639 (×2, 91% O), 643 (×2, 97% O), 669 (96% O), 703 (98% O). In a polar crystal these are the transverse frequencies.", "Each element's frequency in cm⁻¹, if one of its atoms moved in every primitive cell, all in step, with the other atoms held, as a root mean square over sites and directions: Sc 312, Cr 346 and O 469. The root mean square of all the frequencies at Γ, with the three acoustic ones as zero, is 416 cm⁻¹."]}, "run_times": {"this_calculation": ["Our DFT code, r²SCAN+rVV10 finite-difference Γ-point phonons with their ground state (40 atoms, 3×3×3 k-mesh, spin-polarised): 99 min on 16 vCPUs (AMD EPYC)."]}}